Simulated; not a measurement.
{"formula": "Ba8Cr3N8", "space_group": "C2/m", "property": "refractive index and optical absorption", "method": {"name": "r²SCAN by independent particles, moved to HSE06's gap, without excitons, local fields, phonons or spin–orbit coupling", "program": "dft", "known_error": "We have no test on magnets, and in our tests on 54 other crystals with direct gaps over 1.2 eV, it missed the refractive index measured below the gap by 3% on average."}, "notes": ["In a magnet one shift for all transitions is crude, and those within an ion's own shell, which colour many such crystals, are missing. Its magnetic order, with its orbitals, has less symmetry than the given structure, and so adds to any difference between polarisations. Domains, or warmth, would average that part out.", "HSE06 can open a false gap in a magnetic chalcogenide, pnictide or intermetallic compound of V, Cr, Fe, Co or Ni that is really a metal, or make a real gap far too wide: in one of our tests three times the measured one.", "The onsets share the error of HSE06's gap. In our tests on 44 magnetic insulators of 3d metals, HSE06 missed the measured gap, mostly an edge of absorption, by 0.7 eV on average, and was usually too wide.", "The remaining notes are on the crystal's structure and ground state.", "r²SCAN can choose the wrong magnetic order, or give one to a crystal that really has none.", "r²SCAN puts the magnetic metals Cr, Fe and Co too low in energy beside many of their compounds, so this crystal's energy above the hull may be too high."], "caution": "The crystal's structure or ground state is in some doubt; see the notes after the results.", "structure": {"cell": {"a": 20.214, "b": 5.61, "c": 8, "beta": 106.86}, "sites": [["Ba", "4i", 0.0989, 0, 0.4446], ["Ba", "4i", 0.1675, 0, 0.9664], ["Ba", "4i", 0.2995, 0, 0.6988], ["Ba", "4i", 0.4687, 0, 0.2273], ["Cr", "2a", 0, 0, 0], ["Cr", "4i", 0.3132, 0, 0.2994], ["N", "4i", 0.023, 0, 0.8025], ["N", "4i", 0.233, 0, 0.3332], ["N", "4i", 0.3192, 0, 0.0918], ["N", "4i", 0.387, 0, 0.4745]], "relaxed_in": "r²SCAN", "starting_structure": "a guess, made by putting other elements into a known structure and scaling its cell"}, "values": {"refractive_index_at_long_wavelengths": 3.63, "electronic_permittivity": 13.2, "refractive_index_at_589_nm": 2.83, "refractive_index_at_589_nm_by_polarisation": {"at 42° from a": 2.64, "at 27° from c": 2.82, "at 12° from b": 3.03}, "birefringence_at_long_wavelengths": 0.585, "birefringence_at_589_nm": 0.385, "abbe_number": null, "onset_of_direct_absorption_at_1_per_μm_eV": 0.37, "onset_above_band_gap_eV": 0.05, "onset_of_direct_absorption_at_10_per_μm_eV": 0.66, "direct_absorption_at_589_nm_per_μm": 15, "efficiency_of_an_ideal_solar_cell_0.5_μm_thick_by_direct_absorption_percent": 5.8}, "ground_state": {"method": "r²SCAN", "program": "dft", "energy_above_hull_meV_per_atom": 83, "magnetic_order": "antiferromagnetic"}, "notes_on_the_results": {"notes": ["Every transition is moved up by 0.04 eV, which makes the least direct gap 0.35 eV, as in HSE06. The band gap in HSE06 is 0.32 eV, and without phonons nothing is absorbed between the two.", "The transition across r²SCAN's least direct gap is weak: its Kane energy 2|p|²/m is 0.05 eV, as a mean over polarisations. No transition at that point up to 3.0 eV higher has a mean Kane energy of 1 eV.", "The polarisations' onsets lie close together: their spread, from where one reaches 1 per μm to where all do, is 0.08 eV.", "Up to 7 eV, the mean ε₂, smoothed by 0.1 eV, has peaks of 9.5 at 0.7 eV, 5.3 at 2.4 eV and 7.4 at 4.9 eV.", "Light of 589 nm lies above the direct gap, so the index there is the real part of a complex one, which we haven't tested and which can change fast with the wavelength. The mean index doesn't rise from 656 nm to 486, where it is 2.74 and 2.50, so it has no Abbe number.", "Sunlight (AM1.5G) offers 68.7 mA/cm² above the band gap of 0.32 eV, of which a film 500 nm thick on a mirror, with no reflection at its front, absorbs 67.4. With only the radiative loss of a perfect absorber with that gap, a film's efficiency would be 5.8%.", "The remaining notes are on the crystal's structure and ground state.", "In its magnetic order, a distortion strains the crystal by up to 0.5% and shifts atoms by up to 0.03 Å, which is averaged out in the structure that is given.", "Calculated moments can open a gap as narrow as this crystal's in one that is really a metal, as r²SCAN's do in TaSe₂, though a real gap may also be wider."]}, "run_times": {"this_property": ["HSE06 single point with band energies, 3 runs (38 atoms, 8 k-points, bands at 7 k-points, spin-polarised): 77 s to 1.8 min each on 32 vCPUs (AMD EPYC), summing to 4.6 min.", "PBEsol+U single point, 2 runs (38 atoms, 6 k-points, spin-polarised): 32 s each on 4 vCPUs (AMD EPYC).", "PBEsol+U search for the lowest filling of the orbitals (38 atoms, 6 k-points, spin-polarised, light settings): 2.8 min on 4 vCPUs (AMD EPYC).", "r²SCAN single point with independent-particle optics (38 atoms, 120 k-points, 60-point k-mesh for the optics, 433 bands, k·p interpolation between the k-points, spin-polarised): 8.4 min on 16 vCPUs (AMD EPYC).", "r²SCAN single point with independent-particle optics (38 atoms, 120 k-points, 1 k-point for the optics, 157 empty bands, spin-polarised): 8.0 min on 16 vCPUs (AMD EPYC).", "Together these used 7.1 vCPU-hours."]}}